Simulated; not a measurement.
{"material": "Ag(001) on Sr-ended SrVO₃(001) (cubic perovskite structure)", "family": "metal films on metallic oxides", "design": {"metal": "Ag(001)", "substrate": "SrVO3(001):Sr"}, "interface": "Ag(001) on Sr-ended SrVO₃(001) (cubic perovskite structure)", "metal_structure": "fcc", "model": "A clean film on a clean face, at 0 K. It is strained to a common cell with at least six of its atoms to a layer, and never to a smaller one or a multiple of that, even where the two lattices match, so it usually meets the face at many different sites. The work of adhesion is the work to part them, or twice the metal's surface energy if that is less. The contact angle follows from it by the Young–Dupré equation.", "method": "r²SCAN+rVV10 with PAW, in the DFT code. The learned potential PET-MAD searched for the face's reconstruction and the film's placing, and DFT relaxed the lowest that it found, with the ceramic's lower half held and the film's outer layers rigid. There is no dipole correction. Each material's crystal, the ceramic's surface energy and the metal's were calculated once beforehand, and aren't among this design's timed runs. The crystals are from the DFT code, and a surface energy whose method isn't given above is from the DFT code.", "check_against_measurements": {"summary": "No measurement of wetting was found for these crystals, so the values are unchecked. On insulating oxides and halides, the same method's changes were 0.73 J/m² off, against 0.84 for predicting none.", "properties": {}}, "known_limit": "There is no Hubbard U, and no spin unless the metal is a magnet, so the oxide's metal ions at the cut face may be poorly described.", "warnings": ["This face's ending names its highest atoms, or an ionic crystal's highest cation, which needn't make up its whole outer plane."], "work_of_adhesion_J_per_m2": 0.88, "work_to_part_J_per_m2": 0.88, "work_to_part_before_sides_relax_J_per_m2": 1.06, "work_to_part_by_PET_MAD_J_per_m2": 0.55, "given_back_as_sides_relax_J_per_m2": {"film": 0.01, "ceramic": 0.17}, "contact_angle_degrees": 109, "metal_surface_energy_J_per_m2": 1.29, "ceramic_surface_energy_mean_of_both_faces_J_per_m2": 1.51, "first_layer_above_highest_ceramic_atom_angstrom": 3.09, "first_layer_to_nearest_ceramic_atom": {"Ag–Sr": {"least_angstrom": 3.24, "mean_angstrom": 3.48, "film_atoms": 9, "film_atoms_near_the_least": 6, "near_means_within_angstrom": 0.35}, "Ag–O": {"least_angstrom": 3.04, "mean_angstrom": 3.46, "film_atoms": 9, "film_atoms_near_the_least": 3, "near_means_within_angstrom": 0.35}, "Ag–V": {"least_angstrom": 4.85, "mean_angstrom": 5.16, "film_atoms": 9, "film_atoms_near_the_least": 6, "near_means_within_angstrom": 0.35}}, "in_the_top_angstrom_of_a_cell_of_the_bare_face": "1 O and 1 Sr", "area_angstrom2": 72.9, "film_principal_strains": [-0.0125, -0.0125], "angle_as_laid_between_film_shortest_in_plane_bond_and_face_shortest_repeat_degrees": 26.6, "k_mesh": [3, 3, 1], "crystals": ["SrVO₃ is indexed in Pm-3m, with a = 3.818 Å, as DFT relaxed it. It started from the Crystallography Open Database's entry 1512117, which PET-MAD relaxed first."], "structure_relaxed_by_PET_MAD": {"cell_angstrom": [[3.818, 7.636, 0.0], [-7.636, 3.818, 0.0], [0.0, 0.0, 29.982]], "elements": ["Sr", "Sr", "Sr", "Sr", "Sr", "O", "O", "O", "O", "O", "V", "V", "V", "V", "V", "O", "O", "O", "O", "O", "O", "O", "O", "O", "O", "Sr", "Sr", "Sr", "Sr", "Sr", "O", "O", "O", "O", "O", "V", "V", "V", "V", "V", "O", "O", "O", "O", "O", "O", "O", "O", "O", "O", "Sr", "Sr", "Sr", "Sr", "Sr", "O", "O", "O", "O", "O", "V", "V", "V", "V", "V", "O", "O", "O", "O", "O", "O", "O", "O", "O", "O", "Ag", "Ag", "Ag", "Ag", "Ag", "Ag", "Ag", "Ag", "Ag", "Ag", "Ag", "Ag", "Ag", "Ag", "Ag", "Ag", "Ag", "Ag", "Ag", "Ag", "Ag", "Ag", "Ag", "Ag", "Ag", "Ag", "Ag", "Ag", "Ag", "Ag", "Ag", "Ag", "Ag", "Ag", "Ag", "Ag"], "positions_angstrom": [[-3.815, 3.8, 15.029], [-3.83, 7.622, 15.026], [-3.816, 11.471, 15.024], [-0.011, 3.839, 15.021], [-0.003, 7.638, 15.015], [-1.913, 1.91, 15.002], [-1.904, 5.727, 15.002], [-1.912, 9.554, 15.011], [-5.725, 5.73, 15.007], [1.91, 5.72, 15.014], [-1.912, 1.911, 13.184], [-1.914, 5.729, 13.185], [-1.916, 9.548, 13.188], [-5.729, 5.729, 13.188], [1.909, 5.728, 13.187], [-0.002, 9.544, 13.144], [-3.818, 5.727, 13.145], [-3.819, 9.546, 13.147], [-0.0, 1.911, 13.146], [0.001, 5.73, 13.144], [-1.911, 3.819, 13.14], [-1.912, 7.638, 13.148], [-5.729, 3.82, 13.145], [-5.728, 7.637, 13.144], [1.908, 7.636, 13.148], [-3.821, 3.818, 11.211], [-3.82, 7.636, 11.21], [-0.001, 0.001, 11.209], [-0.001, 3.818, 11.21], [-0.002, 7.636, 11.209], [-1.91, 1.907, 11.228], [-1.909, 5.729, 11.229], [-1.911, 9.545, 11.23], [-5.727, 5.727, 11.23], [1.91, 5.728, 11.231], [-1.909, 1.909, 9.314], [-1.909, 5.727, 9.314], [-1.909, 9.545, 9.314], [-5.727, 5.727, 9.314], [1.909, 5.727, 9.314], [-3.818, 1.909, 9.314], [-3.818, 5.727, 9.314], [-3.818, 9.545, 9.314], [0.0, 1.909, 9.314], [0.0, 5.727, 9.314], [-1.909, 3.818, 9.314], [-1.909, 7.636, 9.314], [-5.727, 3.818, 9.314], [1.909, 3.818, 9.314], [1.909, 7.636, 9.314], [-3.815, 3.817, 7.322], [-3.815, 7.635, 7.322], [-7.633, 3.817, 7.322], [0.003, 3.817, 7.322], [0.003, 7.635, 7.322], [-1.907, 1.906, 7.396], [-1.907, 5.724, 7.396], [-1.907, 9.542, 7.396], [-5.725, 5.724, 7.396], [1.91, 5.724, 7.396], [-1.907, 1.912, 5.61], [-1.907, 5.73, 5.61], [-1.907, 9.548, 5.61], [-5.725, 5.73, 5.61], [1.911, 5.73, 5.61], [-3.812, 1.912, 5.5], [-3.812, 5.73, 5.5], [-3.812, 9.548, 5.5], [0.006, 1.912, 5.5], [0.006, 5.73, 5.5], [-1.897, 3.811, 5.5], [-1.897, 7.629, 5.5], [-5.715, 3.811, 5.5], [-5.715, 7.629, 5.5], [1.92, 7.629, 5.5], [-5.762, 15.389, 18.227], [-3.219, 14.111, 18.229], [-8.308, 16.672, 18.207], [-7.037, 12.854, 18.211], [-4.504, 11.587, 18.298], [-9.599, 14.113, 18.156], [-4.499, 17.933, 18.228], [-1.935, 16.67, 18.132], [-7.028, 19.199, 18.301], [-6.404, 17.282, 20.341], [-3.844, 16.034, 20.304], [-1.325, 14.761, 20.318], [-7.688, 14.748, 20.3], [-5.134, 13.496, 20.343], [-2.57, 12.204, 20.319], [-8.94, 12.216, 20.323], [-6.411, 10.93, 20.317], [-3.861, 9.665, 20.324], [-5.767, 15.39, 22.445], [-3.222, 14.117, 22.445], [-8.312, 16.662, 22.445], [-7.039, 12.845, 22.445], [-4.494, 11.572, 22.445], [-9.585, 14.117, 22.445], [-4.494, 17.935, 22.445], [-1.949, 16.662, 22.445], [-7.039, 19.208, 22.445], [-6.403, 17.299, 24.482], [-3.858, 16.026, 24.482], [-1.313, 14.754, 24.482], [-7.676, 14.754, 24.482], [-5.13, 13.481, 24.482], [-2.585, 12.208, 24.482], [-8.948, 12.208, 24.482], [-6.403, 10.936, 24.482], [-3.858, 9.663, 24.482]]}, "structure_relaxed_by_DFT": {"cell_angstrom": [[3.818, 7.636, 0.0], [-7.636, 3.818, 0.0], [0.0, 0.0, 29.982]], "elements": ["Sr", "Sr", "Sr", "Sr", "Sr", "O", "O", "O", "O", "O", "V", "V", "V", "V", "V", "O", "O", "O", "O", "O", "O", "O", "O", "O", "O", "Sr", "Sr", "Sr", "Sr", "Sr", "O", "O", "O", "O", "O", "V", "V", "V", "V", "V", "O", "O", "O", "O", "O", "O", "O", "O", "O", "O", "Sr", "Sr", "Sr", "Sr", "Sr", "O", "O", "O", "O", "O", "V", "V", "V", "V", "V", "O", "O", "O", "O", "O", "O", "O", "O", "O", "O", "Ag", "Ag", "Ag", "Ag", "Ag", "Ag", "Ag", "Ag", "Ag", "Ag", "Ag", "Ag", "Ag", "Ag", "Ag", "Ag", "Ag", "Ag", "Ag", "Ag", "Ag", "Ag", "Ag", "Ag", "Ag", "Ag", "Ag", "Ag", "Ag", "Ag", "Ag", "Ag", "Ag", "Ag", "Ag", "Ag"], "positions_angstrom": [[-3.815, 3.806, 14.992], [-3.826, 7.63, 14.98], [-3.81, 11.456, 14.98], [-0.005, 3.83, 14.988], [0.003, 7.636, 14.981], [-1.916, 1.912, 14.974], [-1.905, 5.722, 14.975], [-1.905, 9.555, 14.984], [-5.724, 5.726, 14.978], [1.905, 5.719, 14.988], [-1.908, 1.909, 13.164], [-1.91, 5.726, 13.164], [-1.909, 9.545, 13.163], [-5.726, 5.726, 13.164], [1.909, 5.725, 13.162], [-0.001, 9.544, 13.121], [-3.817, 5.726, 13.124], [-3.818, 9.544, 13.129], [-0.0, 1.909, 13.126], [0.001, 5.727, 13.123], [-1.909, 3.818, 13.12], [-1.909, 7.637, 13.13], [-5.727, 3.818, 13.122], [-5.727, 7.635, 13.124], [1.91, 7.634, 13.129], [-3.818, 3.818, 11.202], [-3.818, 7.635, 11.201], [0.0, 0.001, 11.201], [-0.0, 3.817, 11.202], [-0.0, 7.636, 11.202], [-1.908, 1.907, 11.223], [-1.909, 5.729, 11.223], [-1.911, 9.543, 11.225], [-5.727, 5.727, 11.224], [1.91, 5.727, 11.226], [-1.909, 1.909, 9.314], [-1.909, 5.727, 9.314], [-1.909, 9.545, 9.314], [-5.727, 5.727, 9.314], [1.909, 5.727, 9.314], [-3.818, 1.909, 9.314], [-3.818, 5.727, 9.314], [-3.818, 9.545, 9.314], [0.0, 1.909, 9.314], [0.0, 5.727, 9.314], [-1.909, 3.818, 9.314], [-1.909, 7.636, 9.314], [-5.727, 3.818, 9.314], [1.909, 3.818, 9.314], [1.909, 7.636, 9.314], [-3.815, 3.817, 7.322], [-3.815, 7.635, 7.322], [-7.633, 3.817, 7.322], [0.003, 3.817, 7.322], [0.003, 7.635, 7.322], [-1.907, 1.906, 7.396], [-1.907, 5.724, 7.396], [-1.907, 9.542, 7.396], [-5.725, 5.724, 7.396], [1.91, 5.724, 7.396], [-1.907, 1.912, 5.61], [-1.907, 5.73, 5.61], [-1.907, 9.548, 5.61], [-5.725, 5.73, 5.61], [1.911, 5.73, 5.61], [-3.812, 1.912, 5.5], [-3.812, 5.73, 5.5], [-3.812, 9.548, 5.5], [0.006, 1.912, 5.5], [0.006, 5.73, 5.5], [-1.897, 3.811, 5.5], [-1.897, 7.629, 5.5], [-5.715, 3.811, 5.5], [-5.715, 7.629, 5.5], [1.92, 7.629, 5.5], [-5.765, 15.394, 18.081], [-3.221, 14.117, 18.098], [-8.313, 16.668, 18.074], [-7.028, 12.848, 18.081], [-4.491, 11.581, 18.153], [-9.585, 14.109, 18.011], [-4.502, 17.938, 18.094], [-1.944, 16.674, 17.988], [-7.039, 19.205, 18.158], [-6.404, 17.291, 20.176], [-3.847, 16.033, 20.142], [-1.322, 14.763, 20.157], [-7.682, 14.754, 20.138], [-5.132, 13.492, 20.177], [-2.572, 12.204, 20.16], [-8.94, 12.219, 20.161], [-6.406, 10.93, 20.155], [-3.858, 9.666, 20.158], [-5.766, 15.392, 22.245], [-3.22, 14.12, 22.245], [-8.311, 16.665, 22.245], [-7.038, 12.847, 22.245], [-4.493, 11.574, 22.245], [-9.583, 14.12, 22.245], [-4.493, 17.937, 22.245], [-1.948, 16.665, 22.245], [-7.038, 19.21, 22.245], [-6.402, 17.301, 24.282], [-3.857, 16.029, 24.282], [-1.311, 14.756, 24.282], [-7.674, 14.756, 24.282], [-5.129, 13.483, 24.282], [-2.584, 12.211, 24.282], [-8.947, 12.211, 24.282], [-6.402, 10.938, 24.282], [-3.857, 9.666, 24.282]]}, "run_times": ["search of a film's placings with PET-MAD (111 atoms): 50 s on 16 vCPUs (AMD EPYC).", "r²SCAN+rVV10 relaxation of a slab, 5 runs (36 to 111 atoms): 51 to 234 s each on 16 vCPUs (AMD EPYC).", "r²SCAN+rVV10 relaxation of a joined cell (111 atoms): 1,053 s on 16 vCPUs (Intel Xeon).", "r²SCAN+rVV10 relaxation of a bare slab, 2 runs (75 atoms): 140 to 482 s each on 16 vCPUs (Intel Xeon).", "r²SCAN+rVV10 relaxation of a bare film in the DFT code, 2 runs (36 atoms): 249 to 260 s each on 16 vCPUs (Intel Xeon)."]}